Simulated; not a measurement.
{"formula": "Pd3PtAs2", "space_group": "Cmc2_1", "property": "Bader charges", "method": {"name": "r²SCAN, with Bader's analysis of the density", "program": "our DFT code", "known_error": "In our tests on over 100 crystals, our DFT code's and VASP's mean charges of an element differed by 0.01 e in the median, and by about 0.3 e at most, in perchlorates, where our DFT code's match a calculation with all the electrons."}, "notes": ["Sites are numbered by element in the order of the structure's list, and are given only where an element's atoms differ by 0.05 e or more.", "A Bader charge is not an oxidation state: in a salt it's usually smaller, and in an alloy it also counts how the atoms share the space.", "Our own script averages the atoms' charges, and gives any maximum of the density on a bond between two like atoms of a non-metal or metalloid to those atoms.", "Electrons between the atoms, as in an electride, count as an atom's unless the density has a maximum there.", "The values leave out spin–orbit coupling."], "structure": {"cell": {"a": 3.551, "b": 16.859, "c": 6.386}, "sites": [["Pd", "4a", 0, 0.0415, 0], ["Pd", "4a", 0, 0.1609, 0.3682], ["Pd", "4a", 0, 0.4181, 0.159], ["Pt", "4a", 0, 0.319, 0.5218], ["As", "4a", 0, 0.1982, 0.7562], ["As", "4a", 0, 0.4412, 0.7806]], "relaxed_in": "r²SCAN", "starting_structure": "a calculated one, made by putting other elements into a structure from the Materials Project or the Crystallography Open Database and relaxing it with the learned potential PET-OMat"}, "values": {"mean_charges_e": {"Pd": -0.02, "Pt": -0.37, "As": 0.21}, "charges_of_unlike_sites_e": {"Pd1": 0.02, "Pd2": -0.01, "Pd3": -0.07, "As1": 0.25, "As2": 0.17}, "mean_basin_volumes_Å3": {"Pd": 15.9, "Pt": 18.2, "As": 14.9}}, "ground_state": {"method": "r²SCAN", "program": "our DFT code", "energy_above_hull_meV_per_atom": 37, "magnetic_order": "none"}, "run_times": {"this_property": ["Our DFT code, r²SCAN single point with Bader charges (12 atoms, 450 k-points): 1.8 min on 4 vCPUs (Intel Xeon)."]}}